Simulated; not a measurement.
{"formula": "W2NiB2", "space_group": "Immm", "property": "phonon-limited electrical resistivity", "method": {"name": "Harmonic phonons and their coupling to the electrons by linear response in r²SCAN, without spin–orbit coupling, and then the Boltzmann equation, whose result our own script scales to the converged plasma energy", "program": "dft", "known_error": "In our tests it gave 0.35 to 1.6 times the measured resistivities of 37 compounds, and typically 0.85 times."}, "notes": ["The mesh of phonons stands for a supercell 11 Å wide. The electrons' smearing of 0.4 eV, with which the phonons were calculated, can hide a weak charge-density wave. For the sums over the Fermi surface, the phonons and their coupling were interpolated onto a much denser mesh.", "The resistivity that is given without an axis is the inverse of the conductivity's mean over directions, the mean free path is a mean too, and the plasma energy a root mean square.", "Spin–orbit coupling is left out, which may matter with W.", "In our tests on 20 superconductors, λ in r²SCAN was typically 1.5 times the value inferred from experiment."], "caution": "Some of these results are doubtful; see the notes after them.", "structure": {"cell": {"a": 3.19, "b": 4.543, "c": 7.061}, "sites": [["W", "4i", 0, 0, 0.2993], ["Ni", "2b", 0, 0.5, 0.5], ["B", "4g", 0, 0.296, 0]], "relaxed_in": "r²SCAN", "starting_structure": "a calculated one from the Materials Project"}, "values": {"resistivity_300K_microohm_cm": 24, "resistivity_by_axis_300K_microohm_cm": {"a": 23, "b": 22, "c": 26}, "resistivity_rise_300K_percent_per_K": 0.41, "resistivity_77K_microohm_cm": 2.7, "resistivity_of_8nm_wire_along_best_of_three_axes_300K_microohm_cm": 42, "current_weighted_mean_free_path_300K_nm": 8.3, "drude_lifetime_300K_fs": 17, "electronic_thermal_conductivity_by_wiedemann_franz_300K_W_per_m_K": 31, "plasma_energy_eV": 3.5, "plasma_energy_by_axis_eV": {"a": 3.5, "b": 3.6, "c": 3.4}, "root_mean_square_fermi_speed_1e6_m_per_s": 0.4, "states_of_both_spins_at_fermi_level_per_eV_per_atom": 0.31, "electron_phonon_coupling_lambda": 0.27, "transport_electron_phonon_coupling": 0.3, "phonon_energy_below_which_half_of_the_transport_coupling_lies_meV": 21, "phonon_energy_below_which_half_of_the_resistivity_at_77K_lies_meV": 19}, "ground_state": {"method": "r²SCAN", "program": "dft", "energy_above_hull_meV_per_atom": 0, "magnetic_order": "none"}, "notes_on_the_results": {"notes": ["A separate calculation in PBEsol, with spin–orbit coupling, gave 39 μΩ cm at 300 K, so either value may be well off.", "In μΩ cm, the resistivity is 1207 times the transport coupling, λ_tr, over the square of the plasma energy in eV, times 0.87 for how fully 300 K excites the phonons, and times 0.93 for the rest: the current favours the states that scatter least, and the bands change within kT of the Fermi level. The rise with temperature and the value at 77 K are by Ziman's formula, which at 77 K lay 10 to 80% above the full Boltzmann equation in our tests.", "The wire is a square one along b, the best of three directions at right angles, whose walls scatter every electron diffusely. Wires in other directions may differ: in our two tests on cubic metals, they gave up to 7% more in NiAl, and about twice as much in ReO₃.", "The mean free path isn't scaled to the converged plasma energy, and its convergence with the mesh for the Fermi surface wasn't checked. With an eighth of the points on the mesh for the Fermi surface, the resistivity comes out 2% lower, and changes by up to 3% along single directions, and the wire's differs by 10%. The full mesh's density of states is within 3% of the converged one. The phonons' own mesh wasn't refined.", "The remaining notes are on the crystal's structure and ground state.", "Spin–orbit coupling takes the ground state's density of states at the Fermi level from 0.29 to 0.21 per eV per atom."]}, "run_times": {"this_property": ["r²SCAN single point, 2 runs (5 atoms): 3 s (192 k-points) and 7 s (1,728 k-points) on 4 vCPUs.", "r²SCAN relaxation (5 atoms, 768 k-points, 4 steps): 7 s on 4 vCPUs (AMD EPYC 9R45).", "r²SCAN DFPT electron–phonon coupling with its ground state, Boltzmann resistivity and Eliashberg equations (5 atoms, 864 k-points, 32-point q-mesh, 16,384-point fine k- and q-mesh): 37 min on 60 vCPUs (Intel Xeon).", "Together these used 37 vCPU-hours."]}}